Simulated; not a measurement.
{"formula": "HgCd2S3", "space_group": "Cc", "property": "point defect", "of": {"defect": "interstitial Cd"}, "method": {"name": "r²SCAN+rVV10 supercell at one k-point, searched from several starting structures in PBEsol, corrected for its size, and set against HSE06's band edges", "program": "VASP 6.6.1, with our DFT code for the band edges and the permittivity, and pydefect 0.10.1 for the correction", "known_error": "This sort of defect wasn't checked systematically, but donors' levels deeper than 0.1 eV were 0.4 eV from measured ones on average, and anion vacancies' 0.6 eV; formation energies were 0.5 eV off for Schottky and Frenkel pairs, nearly all in halides, and a like calculation of neutral oxygen vacancies was 0.8 eV off."}, "notes": ["Charges from +2 to 0 were calculated, in a supercell of 48 atoms whose images lie 11.0 Å apart. There, at one mean-value k-point, away from Γ, VASP relaxed six defect structures with PBEsol, and then, with r²SCAN+rVV10, the best at each charge that the defect held. A relaxation stops, often at its first step in the second functional, once it is predicted to gain under 4 meV more in the first or 8 meV in the second, and that gain is counted. One that runs out of steps may have up to 50 meV left. The size correction (after Kumagai and Oba) uses a static permittivity of 11.8 to 12.6 by axis.", "Only its likeliest places were calculated, so a lower one may have been missed. Only the nearest neighbours are listed, so longer bonds may be left out.", "The remaining notes are on the crystal's structure and ground state.", "Without spin–orbit coupling, a narrow gap in r²SCAN+rVV10 of a compound of Sb, Te, Hg or Tl can be too wide as well as too narrow."], "caution": "Some of these results are doubtful; see the notes after them.", "values": {"host_band_gap_eV": 1.52, "stable_charges": [2, 1, 0], "further_charges_may_be_stable": true, "transition_levels": [{"charges": "+2/+1", "above_valence_band_eV": 1.48, "below_conduction_band_eV": 0.05, "kind": "shallow donor"}, {"charges": "+1/0", "above_valence_band_eV": 1.51, "below_conduction_band_eV": 0.01, "kind": "shallow donor"}], "formation_energy_with_fermi_level_at_valence_band_top_eV": {"+2": -0.49, "+1": 0.99, "0": 2.5}, "formation_energy_with_fermi_level_in_mid_gap_eV": 1.03, "growth_for_these_energies": {"favours_the_defect": "most", "chemical_potentials_from_elements_at_0_K_eV": {"Cd": -1.09}, "in_equilibrium_with": ["the phases into which the crystal would decompose, in its place", "elemental Hg", "solid CdS from the Materials Project"]}, "opposite_growth": {"chemical_potentials_from_elements_at_0_K_eV": {"Cd": -1.57}, "in_equilibrium_with": ["the phases into which the crystal would decompose, in its place", "elemental S", "solid HgS from the Materials Project"], "adds_to_formation_energy_eV": 0.48}}, "structure": {"cell": {"a": 7.182, "b": 12.436, "c": 7.188, "beta": 109.53}, "sites": [["Hg", "4a", 0, 0.0841, 0], ["Cd", "4a", 0.0001, 0.25, 0.5002], ["Cd", "4a", 0.4985, 0.0829, 0.5002], ["S", "4a", 0.3729, 0.4159, 0.123], ["S", "4a", 0.3739, 0.2483, 0.6266], ["S", "4a", 0.3774, 0.0837, 0.1266]], "relaxed_in": "r²SCAN+rVV10", "starting_structure": "a calculated one from the Alexandria database"}, "ground_state": {"method": "r²SCAN+rVV10", "program": "our DFT code", "energy_above_hull_meV_per_atom": 18, "magnetic_order": "none"}, "notes_on_the_results": {"notes": ["Aligned by the mean electrostatic potential, HSE06's valence-band top lies 0.35 eV below r²SCAN+rVV10's, and its conduction-band bottom 0.28 eV above r²SCAN+rVV10's, whose gap is 0.89 eV with the supercell's settings. These values leave out spin–orbit coupling, which hardly changes the ground state's gap. Unless it is said below, a deep level stays put while those edges move, so its depth changes by that edge's shift.", "The level (+2/+1) is shallow: no deeper state of its electron was found by a search that began in PBEsol, and a hydrogen-like model with a calculated band mass of 0.12 free-electron masses binds it by roughly 0.047 eV. The level (+1/0) is shallow: no deeper state of its electron was found by a search that began in PBEsol, and a hydrogen-like model with a calculated band mass of 0.12 free-electron masses binds it by roughly 0.012 eV.", "At a charge of +2, it has 4 S at 2.52 to 2.57 Å.", "These energies put the crystal 18 meV per atom above its competing phases of other formulas, which is within the functional's error, so it is taken as level with them, which narrows the chemical potentials' range or fixes them. From its element at 0 K, whatever else that would form, it costs 1.09 eV less.", "No run was made at a negative charge, since the search stops where PBEsol shows no level of the defect's own for more electrons, so such a state isn't ruled out.", "With the Fermi level less than 0.24 eV above the valence-band top its energy is below zero, so it would form until it had pushed the Fermi level back."]}, "run_times": {"this_property": ["Our DFT code, r²SCAN single point, 2 runs (12 atoms): 10 s (32 k-points) and 32 s (135 k-points) on 4 vCPUs (AMD EPYC).", "Our DFT code, r²SCAN single point with band energies (12 atoms, 84 k-points, bands at 150 k-points): 22 s on 16 vCPUs (AMD EPYC).", "Our DFT code, r²SCAN single point with band energies, 2 runs (12 atoms): 18 s (4×4×4 k-mesh, bands at 4 k-points) and 33 s (84 k-points, bands at 5 k-points) on 4 vCPUs (AMD EPYC).", "Our DFT code, HSE06 single point (12 atoms, 63 k-points): 2.4 min on 16 vCPUs (AMD EPYC).", "Our DFT code, r²SCAN DFPT Γ-point phonons, permittivity and Born charges with their ground state (12 atoms, 84 k-points, 288-point k-mesh for the density and further k-points of its own for the field's response): 5.0 min on 16 vCPUs (AMD EPYC).", "pydefect, finite-size charge corrections, 5 runs: 2 to 3 s each on 4 vCPUs (AMD EPYC), summing to 13 s.", "Its runs, timed or not, include those on the perfect crystal, and any on an element, but not those behind its hull of competing phases."]}}